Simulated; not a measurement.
{"formula": "Ti4NiRh3", "space_group": "P4/mmm", "property": "orbital make-up of the electronic states", "method": {"name": "r²SCAN, with Löwdin's projections of the states", "program": "our DFT code", "known_error": "In our tests on 61 crystals, our DFT code and VASP agreed within 0.05 eV on a centre and 1 point on a share nine times in ten, but another choice of orbitals often changes a share by 10 to 60% of itself, and typically moves a centre by 0.1 eV, or by 0.3 for an early metal's d and 0.7 for a metal's p."}, "notes": ["Our DFT code projects the states on free atoms' orbitals, made orthogonal by Löwdin's method, and our own script averages over energy, so counts and shares are approximate.", "A shell's centre is the mean energy of the middle 80% of its filled states, over all its element's atoms, and its marks are the means around their 10% and 90% points. Its count includes its share of the bonds, so a formally empty shell has one too.", "Energies are from the Fermi level, and states are counted down to −12 eV, or −17 for Ti 3d. A shell may have gaps between its marks, so its centre is a mean and needn't be a level. Weight in a distant band can pull a mark far out, and the centre too.", "Densities of states are of both spins, and are converged to about 5%, except beside narrow peaks and in dips. Those at the Fermi level are averaged over about 0.1 eV, so beside a steep edge they take in its tail.", "The rest of the states lies in shells that aren't named, such as most elements' outer s, or in no orbital, as between the atoms. Most metals' empty p shells aren't projected on, so their neighbours' counts and shares take in part of that weight."], "structure": {"cell": {"a": 2.965, "c": 13.084}, "sites": [["Ti", "2g", 0, 0, 0.1162], ["Ti", "2g", 0, 0, 0.3716], ["Ni", "1c", 0.5, 0.5, 0], ["Rh", "1d", 0.5, 0.5, 0.5], ["Rh", "2h", 0.5, 0.5, 0.2419]], "relaxed_in": "r²SCAN", "starting_structure": "a calculated one from the Alexandria database"}, "values": {"filled_shells": {"Ti 3d": {"electrons_per_atom": 2.8, "centre_eV": -2.59, "lower_mark_eV": -4.8, "upper_mark_eV": -0.3}, "Ni 3d": {"electrons_per_atom": 8.8, "centre_eV": -2.54, "lower_mark_eV": -3.6, "upper_mark_eV": -1.1}, "Rh 4d": {"electrons_per_atom": 8.3, "centre_eV": -3.55, "lower_mark_eV": -4.9, "upper_mark_eV": -1.9}}, "states_at_the_fermi_level_per_eV_per_atom": 1.17, "mean_states_per_eV_per_atom_in_ranges_from_the_fermi_level": {"−1.5 to 0 eV": 0.58, "−0.3 to 0 eV": 0.89, "0 to 0.3 eV": 1.39, "0 to 1.5 eV": 1.56}, "shares_at_the_fermi_level_percent": {"Ti 3d": 66, "Rh 4d": 16, "Ni 3d": 8, "the rest": 9}, "states_at_the_fermi_level_per_eV_per_atom_of_its_element": {"Ti 3d": 1.54, "Ni 3d": 0.79, "Rh 4d": 0.51}}, "ground_state": {"method": "r²SCAN", "program": "our DFT code", "energy_above_hull_meV_per_atom": 43, "magnetic_order": "none"}, "notes_on_the_results": {"notes": ["Within 1.5 eV of the Fermi level the density of states, per eV and atom and averaged over about 0.1 eV, is highest (1.77) at +1.25 eV. Within 1.5 eV of the Fermi level it is lowest (0.37) at −1.40 eV."]}, "run_times": {"this_property": ["Our DFT code, r²SCAN single point with density of states (8 atoms, 432 k-points, 2,420-point k-mesh for the density of states): 42 s on 4 vCPUs (AMD EPYC)."]}}